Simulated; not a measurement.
{"formula": "Tl2FeVF6", "space_group": "I4/mmm", "property": "effective masses", "method": {"name": "r²SCAN+U without spin–orbit coupling or phonons, as the bare bands' conductivity masses, averaged over each edge's carriers at 300 K", "program": "The DFT code and BoltzTraP2 26.3.1"}, "notes": ["A carrier's mass is the harmonic mean over directions.", "The distance to the next band is the least at one k-point, among the states within 0.1 eV of the edge.", "Spin–orbit coupling on its heavy atoms can change the masses markedly.", "The moments are held in their order, which a real crystal may have lost at 300 K. Another order, even of nearly the same energy, can halve or double a heavy mass.", "Values are capped at 50 mₑ. A heavier mass is only rough, and the interpolation's noise can make it far too light.", "These masses can depend strongly on the U, and with the same U two codes differed by a quarter in one of our tests. Real carriers in such a crystal may hop as small polarons, which are left out.", "The remaining notes are on the crystal's structure and ground state.", "In our tests on five chlorides and bromides, the gap in r²SCAN with a U was up to 1.5 eV too narrow. We have tested no fluoride, whose gap may be several eV too narrow.", "With spin–orbit coupling a gap in r²SCAN+U is usually too narrow, so it needn't be nearer the real one than the gap without.", "r²SCAN+U can choose the wrong magnetic order, or give one to a crystal that really has none.", "With a U, an order of the d orbitals can distort a crystal far more than it really does."], "caution": "Some of these results are doubtful; see the notes after them.", "values": {"electron_mass_mₑ": 0.47, "electron_masses_by_direction_mₑ": {"in the ab plane": 0.51, "along c": 0.41}, "electron_density_of_states_mass_mₑ": 0.7, "effective_density_of_conduction_states_at_300_K_per_cm3": 1.5e+19, "distance_to_the_next_conduction_band_of_its_spin_eV": 0.1, "hole_mass_mₑ": "over 50", "hole_masses_by_direction_mₑ": {"in the ab plane": 44, "along c": "over 50"}, "hole_density_of_states_mass_mₑ": 21, "effective_density_of_valence_states_at_300_K_per_cm3": 2.5e+21, "distance_to_the_next_valence_band_of_its_spin_eV": 0.02}, "structure": {"cell": {"a": 5.978, "c": 8.228}, "sites": [["Tl", "4d", 0, 0.5, 0.25], ["Fe", "2a", 0, 0, 0], ["V", "2b", 0, 0, 0.5], ["F", "4e", 0, 0, 0.2445], ["F", "8h", 0.252, 0.252, 0]], "relaxed_in": "r²SCAN+U (U = 2.5 eV on Fe and 1 eV on V)", "starting_structure": "a calculated one from the Alexandria database"}, "ground_state": {"method": "r²SCAN+U", "program": "dft", "energy_above_hull_meV_per_atom": 11, "magnetic_order": "antiferromagnetic"}, "notes_on_the_results": {"notes": ["Holes: 43.9 mₑ in the ab plane and 730 along c, with a harmonic mean of 64. Their density-of-states mass, with all bands and valleys, is 21.5 mₑ. At the edge's own wavevector, the next band of its spin lies 0.09 eV lower. Among the states within 0.1 eV of the edge, that vertical distance falls to about 0.02 eV.", "The magnetic cell is twice as large as the crystal's primitive cell. That folds the bands, so the next band can be the same one, brought from another wavevector.", "The remaining notes are on the crystal's structure and ground state.", "The crystal's relaxation began in space group Immm with 10 atoms in the primitive cell, and ended within 0.03 Å of the higher symmetry of space group I4/mmm.", "The lowest calculated mixture of competing phases rests on the fitted energy of Fe, with which that metal's compounds are usually off by 0.1 eV for each of its atoms, and seldom by over 0.3. Alloys and other metal-rich compounds of Fe are left out in r²SCAN+U, and one of them might lower the mixture."], "on_the_method": {"known_error": "We have no test on magnets or on bands as narrow as its holes', whose masses depend strongly on the functional and the U, and whose real carriers often hop as small polarons."}}, "run_times": {"this_property": ["r²SCAN+U single point with band energies, 7 runs (20 atoms, 192 k-points, spin-polarised): from 17 s (bands at 1 k-point) to 3.1 min (bands at 320 k-points) on 16 vCPUs, summing to 7.8 min.", "BoltzTraP2, band interpolation and Boltzmann transport (20 atoms, 10 bands, 758 irreducible k-points): 26 s on 4 vCPUs (Intel Xeon).", "Together these used 2.1 vCPU-hours."]}}